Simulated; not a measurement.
{"formula": "FePd15Sn4", "space_group": "P4/mmm", "property": "magnetic ground state among collinear orders", "method": {"name": "r²SCAN", "program": "dft", "known_error": "On metals of V to Ni other than oxides and halides in our tests, it told rightly whether a magnet has a net moment or is an antiferromagnet in 82 of 96, made strong magnets' net moments 14% too large on average, and gave moments to 13 of 22 that have no magnetic order. Its competing phases and elements may have used any of our builds. Put on one zero, their energies agreed within 0.13 meV per atom in nine of ten, but about one magnetic run in fifty ended in another state."}, "notes": ["The moments are spins alone, and a site's is that within a sphere whose radius is about 0.4 of its atom's shortest bond.", "A label such as Pd1 counts that element's sites, in the structure's order.", "The values with spin–orbit coupling rest on a further run, with no atom moved and the spins started along c. All the others leave it out.", "Moments that are too large can reverse the polarisation's sign, as they do in iron.", "r²SCAN puts the magnetic metals Cr, Fe and Co too low in energy beside many of their compounds, so one that has been made can seem unstable, most of all where that element is among its competing phases.", "In our tests r²SCAN made most magnetic metals' net moments too large, a few by over half. A weak moment can be several times too large, and even a large one may not be real."], "caution": "Some of these results are doubtful; see the notes after them.", "structure": {"cell": {"a": 3.984, "c": 19.79}, "sites": [["Fe", "1a", 0, 0, 0], ["Pd", "1c", 0.5, 0.5, 0], ["Pd", "2e", 0, 0.5, 0.5], ["Pd", "2h", 0.5, 0.5, 0.1957], ["Pd", "2h", 0.5, 0.5, 0.3984], ["Pd", "4i", 0, 0.5, 0.0934], ["Pd", "4i", 0, 0.5, 0.2968], ["Sn", "2g", 0, 0, 0.1947], ["Sn", "2g", 0, 0, 0.3984]], "relaxed_in": "r²SCAN", "starting_structure": "a calculated one from the Alexandria database"}, "values": {"magnetic_order": "ferromagnetic", "kind_of_order_is_decided_in_this_method": false, "net_moment_μB_per_formula_unit": 4.78, "magnetisation_T": 0.18, "site_moments_μB": {"Fe": 3.64, "Pd1": 0.28, "Pd3": 0.06, "Pd5": 0.2}, "spin_polarisation_at_fermi_level_percent": -19, "with_spin_orbit": {"sizes_of_spin_moments_μB": {"Fe": 3.64, "Pd": {"from": 0.0, "to": 0.24}}, "net_spin_moment_μB_per_formula_unit": 4.59}, "without_it_on_the_same_k_points": {"sizes_of_spin_moments_μB": {"Fe": 3.64, "Pd": {"from": 0.0, "to": 0.25}}, "net_spin_moment_μB_per_formula_unit": 4.59}, "list_of_orders": [{"order": "parallel spins", "energy_meV_per_magnetic_atom": 0}, {"order": "spins opposed in none of the Fe–Fe pairs at 3.98 Å and all at 19.79 Å", "energy_meV_per_magnetic_atom": 1.4}, {"order": "spins opposed in half of the Fe–Fe pairs at 3.98 Å and none at 19.79 Å", "energy_meV_per_magnetic_atom": 6.8}, {"order": "spins opposed in half of the Fe–Fe pairs at 3.98 Å and all at 19.79 Å", "energy_meV_per_magnetic_atom": 15.6}, {"order": "spins opposed in all of the Fe–Fe pairs at 3.98 Å and none at 19.79 Å", "energy_meV_per_magnetic_atom": 40}]}, "ground_state": {"method": "r²SCAN", "program": "dft", "energy_above_hull_meV_per_atom": 11}, "notes_on_the_results": {"notes": ["By their coarse meshes of k-points, the list's energies can be several meV off.", "The polarisation is averaged over about 0.1 eV, and is negative since it favours the minority spin.", "The magnetic order is undecided, since the lowest states are too close to rank with confidence. One of them has opposed spins and no net moment, and the values are for another.", "This is the lowest state found from eight collinear starts. The list's distances and energies, per Fe, are from rougher runs with fewer k-points, on the structure relaxed from parallel spins. With the full k-points, and relaxed only where that promised a gain, the best other state lies 1.9 meV per Fe higher. The list leaves out further states, from +22 up."]}}